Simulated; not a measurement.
{"formula": "CeAgF5", "space_group": "C2/c", "property": "band gap", "method": {"name": "HSE06, without phonons or spin–orbit coupling, but for the values that name the coupling", "program": "dft", "known_error": "In our three tests on gaps that end in an empty f level, HSE06 without spin–orbit coupling lay 0 to 1.1 eV above the measured optical gap."}, "notes": ["The change that spin–orbit coupling makes to the gap is from HSE06 made self-consistent with it.", "Coordinates of k are in the reciprocal axes of the conventional cell."], "structure": {"cell": {"a": 9.705, "b": 6.948, "c": 8.854, "beta": 116.82}, "sites": [["Ag", "4e", 0, 0.4704, 0.25], ["Ce", "4a", 0, 0, 0], ["F", "4e", 0, 0.0835, 0.25], ["F", "8f", 0.0412, 0.2938, 0.9674], ["F", "8f", 0.241, 0.0589, 0.632]], "relaxed_in": "r²SCAN", "starting_structure": "a calculated one from the Alexandria database"}, "values": {"band_gap_eV": 2.44, "gap_type": "direct", "valence_top_at": "zone-boundary point k = (1, 0, 0)", "conduction_bottom_at": "zone-boundary point k = (1, 0, 0)", "least_direct_gap_eV": 2.44, "band_gap_with_spin_orbit_eV": 2.27, "least_direct_gap_with_spin_orbit_eV": 2.27}, "ground_state": {"method": "r²SCAN", "program": "dft", "energy_above_hull_meV_per_atom": 99, "band_gap_eV": 0.91, "magnetic_order": "none"}, "notes_on_the_results": {"notes": ["The conduction bands are as low at the zone-boundary point k = (0.5, 0.5, 0), to within 0.01 eV."]}, "run_times": {"this_property": ["HSE06 single point with band energies, 2 runs (14 atoms): 71 s (18 k-points, bands at 6 k-points) and 3.2 min (63 k-points, bands at 7 k-points) on 16 vCPUs (Intel Xeon).", "r²SCAN+SOC single point with band energies (14 atoms, 63 k-points, with a search for the band edges over many further k-points): 16 s on 16 vCPUs (AMD EPYC).", "HSE06+SOC single point with band energies (14 atoms, 18 k-points, bands at 2 k-points): 3.7 min on 16 vCPUs (AMD EPYC).", "Together these used 2.2 vCPU-hours."]}}